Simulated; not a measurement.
{"material": "AuIn₂ on H-terminated diamond(111)", "family": "contacts to diamond", "design": {"semiconductor": "diamond", "face": "(111)", "contact": "AuIn2", "termination": "H"}, "name": "AuIn₂ on H-terminated diamond(111)", "semiconductor": "diamond", "semiconductor_face": "(111)", "contact": "AuIn2", "contact_structure": "relaxed from COD 9009001", "contact_space_group": "Fm-3m", "spin": "none, so any magnetic order is left out", "terminating_element": "H", "segregated_element": null, "method": "Periodic cells of alternating semiconductor and contact, each with two interfaces and its own orientation of the contact, which takes the strain. The learned potential PET-MAD chose each cell's endings and arrangement. Our DFT code then relaxed all but the semiconductor's middle in r²SCAN (PAW, 480 eV). A barrier joins r²SCAN's Fermi level to the bulk's HSE06 band edges through the electrostatic potential in that middle, with spin–orbit coupling in the valence edge. It and the interface energy are means of the cell's two interfaces. The interface energy is against the bulk semiconductor and the strained contact, whose strain energy is the learned potential's, at the chemical potentials given, which are in the middle of any range that is left free, and against the pure element for any added atoms. That with no reservoir has each cell at the potentials that favour it least, of those that the two crystals allow. A relaxation has settled once its forces are under 0.12 eV/Å and the next step promises under 0.03 eV, or once they are under 0.35 eV/Å and two steps have gained under 0.03 eV.", "check_against_measurements": {"summary": "This method failed its comparison with measurements on such contacts. Against published hole barriers of 38 contacts on bare or terminated diamond, it was 0.62 eV off (root mean square), and 0.31 eV too high on average. The difference between two contacts or terminations was 0.66 eV off, which ties with the 0.67 eV of predicting none. Compounds and interface energies are unchecked. That comparison came before terminated faces were made to keep their order, and a rerun of most of those cases was no better. The calculated gap is 5.30 eV, against a measured 5.47 (as quoted by Baumann and Nemanich, Journal of Applied Physics 83, 2072, 1998). So these values are this method's, and aren't known to be a real contact's.", "properties": {}}, "notes": ["with one cell, the barrier is that of the arrangement found, and another search could give a different one", "the interface energy includes the added atoms' binding, against their own gas or crystal, so it can be negative", "every interface is clean and at 0 K; the search lets the outer 3 to 4 Å of each crystal mix, which for a reactive metal can take up most or all of the contact, as that may be only 11 Å thick", "the search is short and can miss the lowest arrangement, and the barriers have no image lowering or band bending", "the k-mesh is shifted to leave out the zone's centre, so states at a band's very edge aren't sampled; a negative barrier means that the Fermi level lies in the band, and its size is rough", "VASP supplied the band edges' small steps from the k-mesh to the true extrema, and the spin–orbit shift", "each face has one terminating atom for each of its outer atoms, and the search favoured arrangements that keep that layer on it under the contact"], "caution": "Some of these results are doubtful; see the notes after them.", "electron_barrier_eV": 4.78, "hole_barrier_eV": 0.52, "hse06_band_gap_eV": 5.3, "interface_energy_J_per_m2": -0.44, "interface_energy_with_no_reservoir_J_per_m2": -0.44, "values_are": "means over the cells", "cells_without_a_result": 0, "barrier_standard_error_eV": 0.14, "barrier_standard_error_is": "from the 0.14 eV by which such a contact's cells usually scatter", "chemical_potentials_against_the_elements_eV": {"C": 0.0, "Au": -0.47, "In": -0.23}, "cells": [{"contact_face": "(111)", "contact_strains_percent": [-6.2, -6.2], "area_angstrom2": 32.9, "formula": "C132H12Au8In16", "electron_barrier_eV": 4.78, "hole_barrier_eV": 0.52, "interface_energy_J_per_m2": -0.44, "k_mesh": [6, 4, 1], "largest_force_eV_per_angstrom": 0.096, "relaxation_settled": true, "thickest_mixed_layer_angstrom": 0.0, "contact_atoms": 24, "contact_atoms_over_3.6_angstrom_from_the_semiconductors": 24, "structure_from_the_learned_potential": {"lattice_angstrom": [[0.0, 4.361, 0.0], [-7.553, 0.0, 0.0], [-3.452, -0.812, 43.44]], "species": ["In", "In", "Au", "Au", "In", "In", "H", "H", "H", "H", "H", "H", "C", "C", "C", "C", "C", "C", "C", "C", "C", "C", "C", "C", "C", "C", "C", "C", "C", "C", "C", "C", "C", "C", "C", "C", "C", "C", "C", "C", "C", "C", "C", "C", "C", "C", "C", "C", "C", "C", "C", "C", "C", "C", "C", "C", "C", "C", "C", "C", "C", "C", "C", "C", "C", "C", "C", "C", "C", "C", "C", "C", "C", "C", "C", "C", "C", "C", "C", "C", "C", "C", "C", "C", "C", "C", "C", "C", "C", "C", "C", "C", "C", "C", "C", "C", "C", "C", "C", "C", "C", "C", "C", "C", "C", "C", "C", "C", "C", "C", "C", "C", "C", "C", "C", "C", "C", "C", "C", "C", "C", "C", "C", "C", "C", "C", "C", "C", "C", "C", "C", "C", "C", "C", "C", "C", "C", "C", "C", "C", "C", "C", "C", "C", "H", "H", "H", "H", "H", "H", "In", "In", "Au", "Au", "In", "In", "In", "In", "Au", "Au", "In", "In", "In", "In", "Au", "Au", "In", "In"], "cartesian_positions_angstrom": [[-2.63, 1.399, -16.697], [-6.407, 3.579, -16.697], [-1.369, 3.579, -15.447], [-5.146, 1.398, -15.446], [-0.113, 1.398, -14.331], [-3.889, 3.578, -14.332], [-6.282, 2.181, -11.61], [-1.259, 2.178, -11.606], [-7.545, 4.356, -11.604], [-3.772, 2.178, -11.604], [-2.511, 0.001, -11.608], [-5.024, 0.006, -11.606], [-6.288, 2.181, -10.508], [-1.252, 2.179, -10.504], [0.007, -0.0, -10.503], [-2.51, -0.0, -10.506], [-3.769, 2.182, -10.503], [-5.028, 0.0, -10.504], [0.007, 2.906, -10.025], [-2.509, 2.908, -10.02], [-6.287, 0.727, -10.023], [-5.03, 2.907, -10.021], [-3.768, 0.726, -10.025], [-1.252, 0.726, -10.021], [-2.51, 2.908, -8.473], [0.01, 2.906, -8.479], [-6.288, 0.726, -8.476], [-5.031, 2.904, -8.474], [-3.77, 0.722, -8.476], [-1.26, 0.725, -8.474], [-2.515, 1.455, -7.958], [-3.772, 3.63, -7.962], [-1.248, 3.632, -7.96], [-6.288, 3.633, -7.957], [-7.55, 1.451, -7.964], [-5.027, 1.45, -7.96], [-6.293, 3.633, -6.416], [-2.512, 1.453, -6.417], [-3.77, 3.632, -6.422], [-7.551, 1.453, -6.422], [-1.252, 3.633, -6.42], [-5.033, 1.451, -6.42], [-1.253, 2.18, -5.904], [-6.291, 2.177, -5.907], [-5.03, 4.357, -5.907], [-3.773, 2.178, -5.907], [-2.51, 4.359, -5.907], [0.004, 0.001, -5.902], [-6.29, 2.18, -4.367], [-1.255, 2.18, -4.366], [-3.773, 2.179, -4.367], [-5.033, -0.001, -4.368], [-2.516, -0.001, -4.367], [-7.552, -0.001, -4.364], [-3.775, 0.725, -3.851], [-5.032, 2.907, -3.85], [-1.258, 0.726, -3.852], [-2.513, 2.907, -3.851], [-6.292, 0.726, -3.851], [-7.548, 2.906, -3.85], [-3.777, 0.727, -2.313], [-5.036, 2.907, -2.313], [-1.259, 0.727, -2.313], [-2.518, 2.907, -2.313], [-6.294, 0.727, -2.313], [-7.553, 2.907, -2.313], [-2.518, 1.454, -1.799], [-3.777, 3.634, -1.799], [0.0, 1.454, -1.799], [-1.259, 3.634, -1.799], [-5.036, 1.454, -1.799], [-6.294, 3.634, -1.799], [-2.518, 1.454, -0.257], [-3.777, 3.634, -0.257], [0.0, 1.454, -0.257], [-1.259, 3.634, -0.257], [-5.036, 1.454, -0.257], [-6.294, 3.634, -0.257], [-1.259, 2.18, 0.257], [-2.518, 4.361, 0.257], [-6.294, 2.18, 0.257], [0.0, 4.361, 0.257], [-3.777, 2.18, 0.257], [-5.036, 4.361, 0.257], [-1.259, 2.18, 1.799], [-2.518, 4.361, 1.799], [-6.294, 2.18, 1.799], [0.0, 4.361, 1.799], [-3.777, 2.18, 1.799], [-5.036, 4.361, 1.799], [0.0, 2.907, 2.313], [-1.259, 0.727, 2.313], [-5.036, 2.907, 2.313], [-6.294, 0.727, 2.313], [-2.518, 2.907, 2.313], [-3.777, 0.727, 2.313], [0.0, 2.909, 3.851], [-1.259, 0.726, 3.851], [-5.037, 2.91, 3.855], [-6.297, 0.728, 3.855], [-2.517, 2.908, 3.852], [-3.778, 0.729, 3.85], [-2.517, 1.453, 4.362], [-3.775, 3.636, 4.362], [-1.259, 3.634, 4.363], [-5.036, 1.454, 4.363], [-0.004, 1.457, 4.364], [-6.297, 3.635, 4.368], [-2.519, 1.452, 5.901], [-3.777, 3.637, 5.903], [-7.555, 1.455, 5.904], [-5.035, 1.456, 5.902], [-1.259, 3.636, 5.902], [-6.295, 3.638, 5.908], [-2.517, 0.001, 6.414], [-3.775, 2.182, 6.414], [-5.035, 0.004, 6.416], [-7.556, 0.002, 6.416], [-6.295, 2.181, 6.415], [-1.262, 2.182, 6.414], [-5.039, 0.002, 7.958], [-2.52, 0.0, 7.953], [-1.26, 2.181, 7.956], [-6.298, 2.185, 7.956], [-3.776, 2.184, 7.954], [-0.0, 4.364, 7.954], [-5.036, 2.907, 8.467], [-2.518, 2.91, 8.467], [-1.261, 0.726, 8.465], [-3.777, 0.73, 8.466], [-0.004, 2.911, 8.468], [-6.297, 0.73, 8.469], [-5.033, 2.911, 10.013], [0.002, 2.911, 10.015], [-2.518, 2.912, 10.016], [-1.257, 0.732, 10.012], [-3.776, 0.732, 10.015], [-6.293, 0.729, 10.016], [-5.036, 1.458, 10.496], [-2.516, 1.458, 10.494], [-1.258, 3.638, 10.492], [-3.776, 3.639, 10.497], [0.001, 1.457, 10.496], [-6.292, 3.636, 10.498], [-5.035, 1.461, 11.598], [-2.512, 1.46, 11.595], [-1.261, 3.642, 11.593], [-3.775, 3.637, 11.599], [0.0, 1.453, 11.598], [-6.287, 3.634, 11.6], [-6.071, 0.594, 14.303], [-2.294, 2.774, 14.302], [-4.812, 2.775, 15.426], [-1.036, 0.595, 15.425], [-3.557, 0.593, 16.672], [-7.334, 2.774, 16.672], [-1.042, 0.592, 18.464], [-4.819, 2.773, 18.464], [-7.336, 2.771, 19.646], [-3.559, 0.59, 19.646], [-2.303, 2.77, 20.817], [-6.08, 0.59, 20.817], [-7.338, 2.769, 22.603], [-3.562, 0.589, 22.603], [-6.079, 0.587, 23.777], [-2.302, 2.767, 23.777], [-1.047, 0.587, 24.952], [-4.824, 2.768, 24.951]]}, "structure_relaxed_in_r2scan": {"lattice_angstrom": [[0.0, 4.361, 0.0], [-7.553, 0.0, 0.0], [-3.384, -0.83, 43.624]], "species": ["In", "In", "Au", "Au", "In", "In", "H", "H", "H", "H", "H", "H", "C", "C", "C", "C", "C", "C", "C", "C", "C", "C", "C", "C", "C", "C", "C", "C", "C", "C", "C", "C", "C", "C", "C", "C", "C", "C", "C", "C", "C", "C", "C", "C", "C", "C", "C", "C", "C", "C", "C", "C", "C", "C", "C", "C", "C", "C", "C", "C", "C", "C", "C", "C", "C", "C", "C", "C", "C", "C", "C", "C", "C", "C", "C", "C", "C", "C", "C", "C", "C", "C", "C", "C", "C", "C", "C", "C", "C", "C", "C", "C", "C", "C", "C", "C", "C", "C", "C", "C", "C", "C", "C", "C", "C", "C", "C", "C", "C", "C", "C", "C", "C", "C", "C", "C", "C", "C", "C", "C", "C", "C", "C", "C", "C", "C", "C", "C", "C", "C", "C", "C", "C", "C", "C", "C", "C", "C", "C", "C", "C", "C", "C", "C", "H", "H", "H", "H", "H", "H", "In", "In", "Au", "Au", "In", "In", "In", "In", "Au", "Au", "In", "In", "In", "In", "Au", "Au", "In", "In"], "cartesian_positions_angstrom": [[-2.63, 1.418, -16.87], [-6.406, 3.598, -16.87], [-1.36, 3.598, -15.655], [-5.137, 1.418, -15.655], [-0.104, 1.418, -14.521], [-3.881, 3.598, -14.522], [-6.288, 2.181, -11.616], [-1.26, 2.182, -11.618], [-7.551, 4.359, -11.618], [-3.774, 2.179, -11.618], [-2.516, -0.002, -11.616], [-5.031, 0.0, -11.618], [-6.291, 2.18, -10.512], [-1.255, 2.18, -10.513], [0.002, -0.0, -10.514], [-2.515, -0.001, -10.512], [-3.773, 2.179, -10.514], [-5.032, -0.0, -10.514], [0.003, 2.907, -10.028], [-2.514, 2.906, -10.028], [-6.292, 0.726, -10.028], [-5.031, 2.907, -10.029], [-3.774, 0.727, -10.027], [-1.256, 0.728, -10.028], [-2.517, 2.907, -8.479], [0.002, 2.907, -8.48], [-6.291, 0.728, -8.48], [-5.033, 2.906, -8.479], [-3.773, 0.726, -8.478], [-1.257, 0.727, -8.48], [-2.515, 1.454, -7.966], [-3.776, 3.634, -7.965], [-1.258, 3.634, -7.967], [-6.292, 3.635, -7.967], [-7.551, 1.453, -7.966], [-5.032, 1.453, -7.966], [-6.291, 3.633, -6.424], [-2.516, 1.454, -6.424], [-3.774, 3.634, -6.424], [-7.55, 1.454, -6.423], [-1.257, 3.634, -6.424], [-5.033, 1.454, -6.423], [-1.257, 2.18, -5.911], [-6.292, 2.181, -5.91], [-5.033, 4.361, -5.911], [-3.774, 2.181, -5.911], [-2.516, 4.361, -5.911], [0.003, -0.0, -5.912], [-6.292, 2.18, -4.369], [-1.258, 2.181, -4.369], [-3.776, 2.181, -4.37], [-5.035, -0.001, -4.369], [-2.517, -0.001, -4.368], [-7.552, -0.001, -4.37], [-3.776, 0.728, -3.855], [-5.034, 2.907, -3.855], [-1.258, 0.727, -3.856], [-2.517, 2.906, -3.855], [-6.294, 0.727, -3.856], [-7.552, 2.907, -3.856], [-3.777, 0.727, -2.313], [-5.036, 2.907, -2.313], [-1.259, 0.727, -2.313], [-2.518, 2.907, -2.313], [-6.294, 0.727, -2.313], [-7.553, 2.907, -2.313], [-2.518, 1.454, -1.799], [-3.777, 3.634, -1.799], [0.0, 1.454, -1.799], [-1.259, 3.634, -1.799], [-5.036, 1.454, -1.799], [-6.294, 3.634, -1.799], [-2.518, 1.454, -0.257], [-3.777, 3.634, -0.257], [0.0, 1.454, -0.257], [-1.259, 3.634, -0.257], [-5.036, 1.454, -0.257], [-6.294, 3.634, -0.257], [-1.259, 2.18, 0.257], [-2.518, 4.361, 0.257], [-6.294, 2.18, 0.257], [0.0, 4.361, 0.257], [-3.777, 2.18, 0.257], [-5.036, 4.361, 0.257], [-1.259, 2.18, 1.799], [-2.518, 4.361, 1.799], [-6.294, 2.18, 1.799], [0.0, 4.361, 1.799], [-3.777, 2.18, 1.799], [-5.036, 4.361, 1.799], [0.0, 2.907, 2.313], [-1.259, 0.727, 2.313], [-5.036, 2.907, 2.313], [-6.294, 0.727, 2.313], [-2.518, 2.907, 2.313], [-3.777, 0.727, 2.313], [0.001, 2.908, 3.856], [-1.259, 0.727, 3.854], [-5.036, 2.907, 3.854], [-6.294, 0.726, 3.853], [-2.518, 2.909, 3.854], [-3.778, 0.726, 3.854], [-2.519, 1.454, 4.368], [-3.778, 3.634, 4.368], [-1.259, 3.634, 4.368], [-5.036, 1.455, 4.368], [0.0, 1.453, 4.368], [-6.293, 3.635, 4.368], [-2.517, 1.455, 5.91], [-3.776, 3.635, 5.909], [-7.552, 1.455, 5.91], [-5.035, 1.455, 5.909], [-1.257, 3.635, 5.91], [-6.293, 3.635, 5.908], [-2.517, 0.001, 6.422], [-3.777, 2.182, 6.422], [-5.035, 0.002, 6.422], [-7.551, 0.001, 6.422], [-6.293, 2.182, 6.422], [-1.257, 2.182, 6.421], [-5.035, 0.0, 7.964], [-2.518, 0.002, 7.965], [-1.258, 2.18, 7.964], [-6.294, 2.182, 7.964], [-3.776, 2.182, 7.964], [0.002, 4.362, 7.964], [-5.035, 2.908, 8.477], [-2.517, 2.909, 8.476], [-1.258, 0.727, 8.477], [-3.777, 0.728, 8.477], [0.0, 2.908, 8.477], [-6.293, 0.729, 8.477], [-5.035, 2.908, 10.025], [0.001, 2.908, 10.025], [-2.517, 2.909, 10.025], [-1.259, 0.729, 10.025], [-3.776, 0.728, 10.025], [-6.293, 0.729, 10.025], [-5.034, 1.455, 10.51], [-2.517, 1.455, 10.509], [-1.257, 3.636, 10.508], [-3.776, 3.636, 10.511], [0.0, 1.456, 10.511], [-6.293, 3.635, 10.51], [-5.03, 1.455, 11.615], [-2.516, 1.454, 11.614], [-1.256, 3.636, 11.613], [-3.776, 3.637, 11.615], [-0.005, 1.457, 11.615], [-6.293, 3.631, 11.616], [-6.108, 0.589, 14.441], [-2.332, 2.77, 14.441], [-4.852, 2.77, 15.574], [-1.076, 0.59, 15.575], [-3.586, 0.59, 16.788], [-7.362, 2.77, 16.788], [-1.058, 0.59, 18.558], [-4.834, 2.77, 18.558], [-7.339, 2.77, 19.723], [-3.562, 0.589, 19.723], [-2.291, 2.77, 20.859], [-6.068, 0.589, 20.859], [-7.323, 2.769, 22.678], [-3.546, 0.588, 22.678], [-6.052, 0.588, 23.815], [-2.275, 2.768, 23.815], [-1.001, 0.588, 24.982], [-4.778, 2.768, 24.981]]}}], "notes_on_the_results": {"notes": ["at hole barriers under 0.59 eV the Fermi level is inside r²SCAN's own valence band, whose holes may hold the barrier up"]}, "run_times": ["structure search with the learned potential PET-MAD (168 atoms): 718 s on 16 vCPUs (Intel Xeon).", "r²SCAN relaxation in our DFT code (168 atoms): 268 s on 16 vCPUs (Intel Xeon).", "r²SCAN single point in our DFT code (168 atoms): 436 s on 16 vCPUs (Intel Xeon)."]}